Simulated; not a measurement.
{"formula": "CsNaPb2Cl6", "space_group": "R3", "property": "relaxed structure and formation energy", "method": {"name": "r²SCAN+rVV10", "program": "dft"}, "notes": ["A learned potential took the relaxation's first steps, and DFT finished it. No distortion of lower symmetry was looked for, except any that an order of spins or orbitals brings, so the crystal may be unstable against one.", "The values with spin–orbit coupling rest on a further run, with no atom moved. All the others leave it out. In our tests on four compounds of Pb, formation energies lay 0.12 eV per atom below measured enthalpies on average without the coupling, and 0.03 below with it.", "The hull is built from a list of measured and predicted phases of these elements, in the same method. Most of those were relaxed by a learned potential and then loosely by DFT, which in a few left the potential's cell as it was.", "Without spin–orbit coupling, which lowers free atoms of Tl, Pb, Bi and Po, the cohesive energy is too high.", "A label such as Pb1 counts that element's sites, in the structure's order.", "The formation energy is relative to bcc Cs, bcc Na, fcc Pb and Cl₂ molecules.", "Our list of phases has no other structure of this formula, so none was compared.", "Without spin–orbit coupling, the gap in r²SCAN+rVV10 of a halide of Tl or Pb is typically about 10% too narrow.", "With spin–orbit coupling a gap in r²SCAN+rVV10 is usually too narrow, so it needn't be nearer the real one than the gap without."], "structure": {"cell": {"a": 7.516, "c": 19.643}, "sites": [["Cs", "3a", 0, 0, 0], ["Na", "3a", 0, 0, 0.4619], ["Pb", "3a", 0, 0, 0.2597], ["Pb", "3a", 0, 0, 0.7744], ["Cl", "9b", 0.0109, 0.348, 0.5238], ["Cl", "9b", 0.0197, 0.5686, 0.0269]], "relaxed_in": "r²SCAN+rVV10", "before_relaxation": {"source": "a calculated one from the Alexandria database", "space_group": "R3", "cell": {"a": 7.653, "c": 20.073}, "sites": [["Cs", "3a", 0, 0, 0], ["Na", "3a", 0, 0, 0.4661], ["Pb", "3a", 0, 0, 0.2644], ["Pb", "3a", 0, 0, 0.7765], ["Cl", "9b", 0.0072, 0.3562, 0.5263], ["Cl", "9b", 0.0212, 0.5742, 0.0318]]}}, "values": {"formation_energy_eV_per_atom": -1.728, "energy_above_hull_meV_per_atom": 69, "cohesive_energy_eV_per_atom": 3.33, "band_gap_eV": 3.39, "gap_is_direct": false, "least_direct_gap_eV": 3.43, "density_g_per_cm3": 4.06, "volume_Å3_per_atom": 32.03, "magnetic_order": "none", "formation_energy_with_spin_orbit_eV_per_atom": -1.667, "band_gap_with_spin_orbit_eV": 2.28, "least_direct_gap_with_spin_orbit_eV": 2.37, "dimensions_of_bonding": 3, "is_polar": true, "nearest_neighbours_Å": {"Pb–Cl": 2.83, "Na–Cl": 2.85, "Cs–Cl": 3.36}, "neighbours": {"Cs": "6 Cl (3 at 3.36 and 3 at 3.70 Å) [3 more Cl at 4.23 Å]", "Na": "6 Cl (3 at 2.85 and 3 at 2.89 Å) [NaCl₆ octahedron, angles 78 to 103°]", "Pb1": "6 Cl (3 at 2.87 and 3 at 2.88 Å) [PbCl₆ octahedron, angles 78 to 100°]", "Pb2": "6 Cl (3 at 2.83 and 3 at 2.91 Å) [PbCl₆ octahedron, angles 78 to 100°]", "Cl1": "1 Na at 2.85 Å, 2 Pb at 2.88 and 2.91 Å and 1 Cs at 3.70 Å", "Cl2": "2 Pb at 2.83 and 2.87 Å, 1 Na at 2.89 Å and 1 Cs at 3.36 Å"}, "shortest_distances_of_other_pairs_Å": {"Na–Pb": 3.97}, "lowest_mixture_of_other_formulas": [{"formula": "CsPb2Cl5", "space_group": "I4/mcm", "share_of_atoms": 0.8, "formation_energy_eV_per_atom": -1.71, "structure_is_from": "the Materials Project"}, {"formula": "NaCl", "space_group": "Fm-3m", "share_of_atoms": 0.2, "formation_energy_eV_per_atom": -2.147, "structure_is_from": "the Materials Project"}], "energy_above_that_mixture_meV_per_atom": 69}, "notes_on_the_results": {"notes": ["Through its 6 Cl, Na shares a face with 1 Pb, edges with 3 Pb, and corners with 3 Pb. Through its 6 Cl, Pb1 shares a face with 1 Na, and corners with 3 Na and 6 Pb (Pb–Cl–Pb 131 to 160°). Through its 6 Cl, Pb2 shares edges with 3 Na, and corners with 6 Pb (Pb–Cl–Pb 131 to 160°). That count leaves out Cs.", "No moments survive from a start with parallel spins.", "The band gap is indirect, from Γ to a point near k = (0.14, −0.1, 0.42). At their nearest, the two edges' k-points lie 0.18 Å⁻¹ apart. The least direct gap lies at Γ. Here k is in the reciprocal axes of the conventional cell."], "on_the_method": {"known_error": "On compounds with a large volume per atom in our tests, it missed measured formation enthalpies by 0.06 eV per atom and volumes by 1.7% on average. Its competing phases and elements may have used any of our builds. Put on one zero, their energies agreed within 0.13 meV per atom in nine of ten, but about one magnetic run in fifty ended in another state."}}, "run_times": {"relaxation_and_ground_state": ["The learned potential PET-MAD, first guess at the structure, which DFT may not use (10 atoms): 10 s on 4 vCPUs (Intel Xeon).", "r²SCAN+rVV10 single point, 3 runs (10 atoms): from 10 s (25 k-points) to 20 s (5×5×5 k-mesh) on 4 vCPUs (Intel Xeon), summing to 49 s.", "r²SCAN+rVV10 relaxation (10 atoms, 3×3×3 k-mesh, 6 steps): 24 s on 4 vCPUs (Intel Xeon).", "r²SCAN+rVV10 single point with band energies (10 atoms, 3×3×3 k-mesh, bands at 51 k-points): 8 s on 16 vCPUs (Intel Xeon).", "r²SCAN+rVV10 single point with band energies (10 atoms, 3×3×3 k-mesh, bands at 18 k-points): 14 s on 4 vCPUs (Intel Xeon).", "r²SCAN+rVV10+SOC single point with band energies, 2 runs (10 atoms, 25 k-points): 12 s (with a search for the band edges over many further k-points) and 15 s (bands at 11 k-points) on 16 vCPUs (Intel Xeon).", "Together these used 16 vCPU-minutes."]}}